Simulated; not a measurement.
{"formula": "Sr4BiSbBr2", "space_group": "P2/m", "property": "refractive index and optical absorption", "method": {"name": "r²SCAN with spin–orbit coupling, by independent particles, with the shift that would give HSE06's gap without the coupling, and without excitons, local fields or phonons", "program": "dft", "known_error": "In our tests it missed 15 measured gaps of compounds of Tl, Pb or Bi by 0.4 eV on average, mostly too low, and eight refractive indices were 4% too high."}, "notes": ["Each transition is smeared by 0.1 eV, which limits how well an onset is placed.", "The remaining notes are on the crystal's structure and ground state.", "The ground state's two gaps alone don't show whether spin–orbit coupling has inverted the bands.", "Without spin–orbit coupling, the gap in r²SCAN+rVV10 of a compound of Pb, Bi or Po can be far wider than the real one, as it is in PbTe and Bi₂Te₃.", "With spin–orbit coupling a gap in r²SCAN+rVV10 is usually too narrow, unless the bands are inverted, so it needn't be nearer the real one than the gap without."], "structure": {"cell": {"a": 7.806, "b": 4.809, "c": 8.331, "beta": 110.84}, "sites": [["Sr", "2m", 0.2309, 0, 0.7414], ["Sr", "2n", 0.2318, 0.5, 0.2463], ["Bi", "1a", 0, 0, 0], ["Sb", "1f", 0, 0.5, 0.5], ["Br", "1e", 0.5, 0.5, 0], ["Br", "1g", 0.5, 0, 0.5]], "relaxed_in": "r²SCAN+rVV10", "starting_structure": "a calculated one from the Alexandria database"}, "values": {"refractive_index_at_long_wavelengths": 2.56, "electronic_permittivity": 6.55, "refractive_index_at_589_nm": 2.84, "refractive_index_at_589_nm_by_polarisation": {"along c": 2.76, "along b": 2.79, "perpendicular to the bc plane": 2.98}, "birefringence_at_long_wavelengths": 0.036, "birefringence_at_589_nm": 0.222, "abbe_number": null, "onset_of_direct_absorption_at_1_per_μm_eV": 1.15, "onset_above_band_gap_eV": 0.18, "onset_of_direct_absorption_at_10_per_μm_eV": 1.91, "direct_absorption_at_589_nm_per_μm": 13, "efficiency_of_an_ideal_solar_cell_0.5_μm_thick_by_direct_absorption_percent": 25.8}, "ground_state": {"method": "r²SCAN+rVV10", "program": "dft", "energy_above_hull_meV_per_atom": 59, "magnetic_order": "none"}, "notes_on_the_results": {"notes": ["Every transition is moved up by 0.17 eV, which without the coupling would make the least direct gap 1.34 eV, as in HSE06. The coupling narrows r²SCAN's least direct gap by 0.36 eV, to 0.81 eV, which the shift makes 0.98 eV. It narrows r²SCAN's band gap by 0.36 eV, and the same change turns the 1.34 eV in HSE06 into 0.98 eV.", "Some polarisation reaches 1 per μm at 1.10 eV, and at 1.43 eV all of them do, a spread of 0.33 eV. The first polarisation lies along b and the last nearly perpendicular to the bc plane, 90° apart. In between, the strongest absorption falls back to 1.6 per μm, at 1.32 eV.", "Up to 8 eV, the mean ε₂, smoothed by 0.1 eV, has peaks of 5.8 at 3.8 eV and 6.4 at 5.0 eV.", "Light of 589 nm lies above the direct gap, so the index there is the real part of a complex one, which we haven't tested and which can change fast with the wavelength. The mean index doesn't rise from 656 nm to 486, where it is 2.92 and 2.83, so it has no Abbe number.", "Sunlight (AM1.5G) offers 49.5 mA/cm² above the band gap of 0.98 eV, of which a film 500 nm thick on a mirror, with no reflection at its front, absorbs 41.0. With only the radiative loss of a perfect absorber with that gap, a film's efficiency would be 25.8%.", "Without the coupling, by the same functional and shift, absorption would reach 1 per μm at 1.45 eV, which is 0.11 eV above its band gap of 1.34 eV; the spread between polarisations would be 0.52 eV; at 589 nm the absorption would be 11 per μm and the index 3.01; a film's efficiency would be 29.2%."]}, "run_times": {"this_property": ["r²SCAN single point, 2 runs (8 atoms): 7 s (36 k-points) and 13 s (140 k-points) on 4 vCPUs.", "r²SCAN single point with band energies (8 atoms, 36 k-points, bands at 96 k-points): 5 s on 16 vCPUs (Intel Xeon).", "r²SCAN single point with band energies (8 atoms, 36 k-points, bands at 22 k-points): 10 s on 4 vCPUs (Intel Xeon).", "HSE06 single point with band energies (8 atoms, 54 k-points, bands at 5 k-points): 19 s on 16 vCPUs (Intel Xeon).", "r²SCAN+SOC single point with band energies (8 atoms, 36 k-points, with a search for the band edges over many further k-points): 7 s on 16 vCPUs (Intel Xeon).", "r²SCAN+SOC single point with independent-particle optics (8 atoms, 150 k-points, 1,200-point k-mesh for the optics, 224 bands): 6.4 min on 16 vCPUs (Intel Xeon).", "r²SCAN single point with independent-particle optics (8 atoms, 150 k-points, 1,200-point k-mesh for the optics, 112 bands): 69 s on 16 vCPUs (Intel Xeon).", "r²SCAN single point with independent-particle optics (8 atoms, 54 k-points, 112 bands, k·p interpolation between the k-points): 80 s on 4 vCPUs (Intel Xeon).", "Together these used 2.3 vCPU-hours."]}}